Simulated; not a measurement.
{"property": "capture of carriers at a defect's level", "host": "monoclinic HfO₂", "formula": "HfO2", "space_group": "P2_1/c", "defect": "Al on a site of Hf next to Ba on a site of Hf", "symbol": "Al_Hf–Ba_Hf", "level": "(-2/-3)", "series": ["Capture at the levels of Al_Hf–Ba_Hf in monoclinic HfO₂", "Capture at the (-2/-3) level of Al_Hf in monoclinic HfO₂, alone and with a neighbouring defect", "Capture at the (-2/-3) level of Ba_Hf in monoclinic HfO₂, alone and with a neighbouring defect"], "method": "Every value is calculated by DFT, and not measured, in our plane-wave PAW DFT code. Each is under its method's name: the screened hybrid HSE06; DD-r²SCAN, which is r²SCAN with a share of 1/ε∞ = 0.22 of unscreened exact exchange; the middle-range hybrid HISS; or plain r²SCAN, whose gap is too narrow. The cell has 144 sites, on r²SCAN's lattice, with one mean-value k-point and smooth cutoffs centred on 510 eV (HSE06 and HISS) and 540 eV (DD-r²SCAN and r²SCAN). Each charge's start came from a search of many sites, shapes and spins in r²SCAN and HSE06, on an earlier build. HSE06 relaxed those starts. To find two states that a downhill path joins, one charge's structure is then given the other charge and relaxed. Each method relaxed both states at those spins, and followed each along the line through the minima, with closed shells kept unpolarised. Lower electronic states were searched for at both minima's structures, and not at the other points. The points take a looser SCF tolerance than the default, which moved a test's energy by under 0.2 meV. Where the carrier leaves its orbital on the defect, the difference of the two curves is extended as a straight line. Levels have Kumagai and Oba's correction (Phys. Rev. B 89, 195205), and count from that method's own band edges. The ions beyond the cell are added, as a second vibration that a point charge displaces, to the relaxation energies, Huang–Rhys factors, light, barriers and cross-sections. Cross-sections follow Alkauskas, Yan and Van de Walle (Phys. Rev. B 90, 075202), on each method's anharmonic curves. All take HSE06's electron–phonon coupling with the bands within 26 meV of the edge, uncorrected for the cell's charge, and a point charge's Sommerfeld factor at HSE06's harmonic mean mass. That analysis is by our own code. There is no spin–orbit coupling, dispersion term, vibrational entropy or narrowing of the gap by vibrations.", "lab_check": {"result": "This kind missed most of the marks that were set before it was compared with measurements. Only its levels passed. The figures are HSE06's, mostly for Si, Ge and GaN, and no gate oxide or silicon nitride was checked.", "levels": "Passed in HSE06 and DD-r²SCAN, and missed in the other two. 55 of 57 were found, and missed by 0.13 eV on average (10% of the gap), and by up to 0.67. DD-r²SCAN's missed by 0.13, HISS's by 0.18 and r²SCAN's by 0.28. Differences within a host missed by 0.14 eV, which is 90% of their mean size, though those over 0.2 eV had the right sign in 93% of pairs. The only three in oxides (Ga₂O₃ and ZnO) were all about 0.4 eV too shallow (34 to 71% of their depth). HSE06's gaps of GaN and AlN are 8% too narrow, and the other hybrids' 5 to 16% too wide. Oxides' gaps may be further off.", "relaxation_energies": "Missed. 20 were too large by 0.17 eV on average (53% of the measured mean), as an offset and not a factor, and the other hybrids' were larger still. In GaN about 0.07 eV of that comes from how the measured ones are defined. Changes within a host were good to 28%, and those over 0.1 eV had the right sign in 96% of pairs. Ten phonon energies were 37% too low, largely as they leave out the ions beyond the cell.", "light": "Missed. All 16 energies were too low, by 0.45 eV on average (17%; DD-r²SCAN's missed by 12% and HISS's by 11%) and by up to 1.3 in ZnO, though changes over 0.2 eV within a host all had the right sign. Ten widths in GaN were within 11% on average, but their order was unreliable.", "cross_sections": "Missed badly. 30 of 44 got a value. The 16 that release under three times their relaxation energy were off by a median factor of 10, and by up to 10⁵. The other 14 were off by a median factor of about 6,000, and by up to 10¹⁰ or more, nearly all too low, as were all 7 at attractive centres.", "barriers": "Missed. The cross-sections' own had a value for only 11, which missed by 0.02 eV on average, or as much as their size. Of the 16 classical barriers on the curves, 8 were under 0.1 eV, and the rest were 0.12 to 2.3 eV. So a high barrier or a small cross-section here doesn't show that the real capture is slow."}, "known_error": "A random sample, of 69 levels of 25 defects, was repeated in HSE06 in a cell about twice as large, at one k-point. In gaps over 2 eV the levels moved by 0.3% of the gap on average, the relaxation energies by 1.5% of their mean and the barriers by 5% of theirs. In narrower gaps those were 1.3%, 7% and 27%, the last mostly in a few cases. Cross-sections typically moved under twofold, but at worst by over 10⁵ (in Ge). By the later, fuller set of those repeats, about one in nine distances between the minima, and one in seven Huang–Rhys factors, moved by 10% or more. Searching 26 crossings in all coordinates changed their barriers by about 20% of their mean, and lowered 5 by over 0.1 eV. In a small cell, VASP's HSE06 repeated 172 sums of the two relaxation energies to 0.3% of their mean in the wider gaps, and to 0.5% in the narrower. In one more it ended in another electronic state, and was 55% higher. A barrier that rests on an extended curve is rough. Searching 61 defects again, with three times the random moves, found a lower state at 7 of their 183 stable charges (4%).", "definitions": "Q is the mass-weighted distance along the straight line from the higher charge's minimum (x = 0) to the lower's (x = 1). A charge's relaxation energy is its energy at the other's structure above its own minimum. Its phonon energy is from the cell's curvature along Q about that minimum, and its Huang–Rhys factor counts the phonons in its relaxation. A barrier on the curves is the least classical energy at which the two states meet, with the carrier at its band's edge. Tunnelling or a crossing off the line can make a real activation energy far lower, and a repulsive centre's field adds to it. Marcus's is (released − λ)²/4λ, for the mean relaxation energy λ, where the two are within twofold. A capture is inverted if it releases more than the final charge's relaxation energy. Light's energies are vertical ones, between the level and that band's edge. They're given where they lie in the gap and both charges keep the carrier on the defect, and don't show that it glows. A width is at half height, for a Gaussian. It takes one vibration along the line for all those in the cell, and so is narrower than they would give wherever soft and stiff ones both take part. A cross-section is for direct capture by many phonons alone, into one final structure, and is the coefficient over √(3kT/m), with the density-of-states mass. It leaves out capture through excited or hydrogen-like states, other vibrations, Auger capture and light, so a real one can be far larger. The carrier is taken to be in its band, though many oxides trap holes by themselves. A host's atom between the sites, with an empty site beside it, has sometimes just swung aside by about 1 Å, with its bonds whole. A small v is a vacancy.", "notes_with_values_in_HSE06_unless_they_name_another_method": ["In this host HSE06 traps a hole with no defect, about 0.11 eV from its band's edge. So a defect binds one only by as much as its level is deeper than that.", "Some of these results are doubtful; see the notes after them."], "band_gap_eV": {"HSE06": 5.72, "DD-r²SCAN": 6.58, "HISS": 6.58, "r²SCAN": 4.59}, "level_above_valence_band_eV": {"HSE06": 2.32, "DD-r²SCAN": 2.79, "HISS": 2.8, "r²SCAN": 1.66}, "distance_between_the_minima_u½Å": {"HSE06": 3.41, "DD-r²SCAN": 3.41, "HISS": 3.37, "r²SCAN": 3.35}, "longest_move_of_an_atom_Å": {"HSE06": 0.24, "DD-r²SCAN": 0.24, "HISS": 0.24, "r²SCAN": 0.24}, "part_of_each_relaxation_energy_from_ions_beyond_the_cell_eV": 0.28, "states": [{"charge": -2, "net_spin_μB": 1, "structure_in_HSE06": "One Al lies 0.39 Å from a 7-fold site of Hf, with 5 O at 1.82 to 1.99 Å. One Ba lies 0.55 Å from a 7-fold site of Hf, with 8 O at 2.36 to 3.11 Å. Those two atoms are 3.58 Å apart.", "relaxation_energy_eV": {"HSE06": 1.35, "DD-r²SCAN": 1.43, "HISS": 1.51, "r²SCAN": 1.11}, "phonon_energy_meV": {"HSE06": 30, "DD-r²SCAN": 31, "HISS": 33, "r²SCAN": 28}, "Huang_Rhys_factor": {"HSE06": 39.0, "DD-r²SCAN": 40.0, "HISS": 41.0, "r²SCAN": 33.0}}, {"charge": -3, "net_spin_μB": 0, "structure_in_HSE06": "One Al lies 0.32 Å from a 7-fold site of Hf, with 5 O at 1.78 to 2.01 Å. One Ba lies 0.45 Å from a 7-fold site of Hf, with 8 O at 2.37 to 3.21 Å. Those two atoms are 3.59 Å apart.", "relaxation_energy_eV": {"HSE06": 1.67, "DD-r²SCAN": 1.73, "HISS": 1.82, "r²SCAN": 1.51}, "phonon_energy_meV": {"HSE06": 30, "DD-r²SCAN": 31, "HISS": 32, "r²SCAN": 29}, "Huang_Rhys_factor": {"HSE06": 50.0, "DD-r²SCAN": 51.0, "HISS": 52.0, "r²SCAN": 46.0}}], "electron_capture": {"reaction": "Al_Hf–Ba_Hf(-2) + e⁻ → Al_Hf–Ba_Hf(-3)", "centre": "repulsive", "energy_released_eV": {"HSE06": 3.4, "DD-r²SCAN": 3.79, "HISS": 3.78, "r²SCAN": 2.93}, "Marcus's_barrier_eV": {"HSE06": 0.59, "DD-r²SCAN": 0.77, "HISS": 0.67, "r²SCAN": 0.5}, "emitted_light_eV": {"HSE06": 1.73, "DD-r²SCAN": 2.06, "HISS": 1.96, "r²SCAN": 1.42}, "its_width_at_0_K_eV": {"HSE06": 0.64, "DD-r²SCAN": 0.65, "HISS": 0.68, "r²SCAN": 0.61}, "absorbed_light_that_frees_the_carrier_eV": {"HSE06": 4.76, "DD-r²SCAN": 5.22, "HISS": 5.29, "r²SCAN": 4.04}, "direct_multiphonon_cross_section_at_300_K_cm²": {"HSE06": 3.6e-23, "DD-r²SCAN": 1.1e-24, "HISS": 7.4e-24, "r²SCAN": 4.6e-22}, "its_range_among_the_hybrids_in_decades": 1.5, "in_HSE06": {"coupling_eV_per_u½Å": 0.015, "coupling_taken_at": "Al_Hf–Ba_Hf(-3)", "Sommerfeld_factor_at_300_K": 0.00016, "coefficient_at_300_K_cm³_per_s": 3.4e-16, "cross_section_cm²": {"150 K": "under 1e-24", "450 K": 1.2e-21}, "its_activation_energy_near_300_K_eV": 0.23}}, "hole_capture": {"reaction": "Al_Hf–Ba_Hf(-3) + h⁺ → Al_Hf–Ba_Hf(-2)", "centre": "attractive", "energy_released_eV": {"HSE06": 2.32, "DD-r²SCAN": 2.79, "HISS": 2.8, "r²SCAN": 1.66}, "barrier_rests_on_an_extended_curve_in": "HSE06, DD-r²SCAN, HISS and r²SCAN", "Marcus's_barrier_eV": {"HSE06": 0.11, "DD-r²SCAN": 0.23, "HISS": 0.19, "r²SCAN": 0.02}, "emitted_light_eV": {"HSE06": 0.96, "DD-r²SCAN": 1.36, "HISS": 1.29, "r²SCAN": 0.54}, "its_width_at_0_K_eV": {"HSE06": 0.5, "DD-r²SCAN": 0.52, "HISS": 0.54}, "absorbed_light_that_frees_the_carrier_eV": {"HSE06": 3.99, "DD-r²SCAN": 4.52, "HISS": 4.62, "r²SCAN": 3.16}, "doubts_on_the_cross_section": "With the coupling at Al_Hf–Ba_Hf(-3) instead, HSE06 gives 5.9e-20 cm². An attractive centre often captures much faster through its hydrogen-like states.", "direct_multiphonon_cross_section_at_300_K_cm²": {"HSE06": 4.2e-16, "DD-r²SCAN": 5.7e-18, "HISS": 1e-17, "r²SCAN": 9.2e-15}, "its_range_among_the_hybrids_in_decades": 1.9, "in_HSE06": {"coupling_eV_per_u½Å": 0.0072, "coupling_taken_at": "Al_Hf–Ba_Hf(-2)", "Sommerfeld_factor_at_300_K": 45.0, "coefficient_at_300_K_cm³_per_s": 2.8e-09, "cross_section_cm²": {"150 K": 2.2e-16, "450 K": 8.8e-16}, "its_activation_energy_near_300_K_eV": 0.04}}, "agreement_between_methods": {"the_level_lies": {"in the gap's lower half": "HSE06, DD-r²SCAN, HISS and r²SCAN"}, "the_lower_barrier_on_the_curves_is": {"the hole's": "HSE06, DD-r²SCAN and r²SCAN", "neither, within 0.05 eV or both too high": "HISS"}, "the_electron's_capture_is": {"inverted": "HSE06, DD-r²SCAN, HISS and r²SCAN"}, "the_hole's_capture_is": {"inverted": "HSE06, DD-r²SCAN, HISS and r²SCAN"}, "range_of_λ_among_the_hybrids_as_percent_of_its_mean": 10}, "atoms_in_HSE06": {"orbital_that_takes_the_carrier": "By Löwdin's projections at x = 0.5 and one k-point, which can make like atoms differ, it has 46% on O2 (mostly p) and 37% on O12 (mostly p), and 5% on the half of the atoms that is furthest from the defect.", "bonds_and_near_distances_that_change_most_Å_from_-2_to_-3": ["O2–O12 2.04 → 2.40", "O2–Hf2 2.914 → 3.106", "Hf1–O2 2.136 → 2.011", "O1–Ba1 3.475 → 3.598", "Hf1–O13 2.093 → 2.208", "O4–Ba1 3.109 → 3.210", "O2–Ba1 2.498 → 2.412"], "columns": "atom | place at x = 0, in Å from the defect's middle | move to x = 1, in Å | moments at x = 0 and 1, in μB | Bader charges likewise", "nearest_atoms": ["Al1 | -1.20 -1.31 0.24 | 0.04 0.08 -0.04 | 0.01 0.00 | 2.59 2.58", "Ba1 | 1.20 1.31 -0.24 | 0.10 0.05 0.00 | 0.03 0.00 | 1.57 1.54", "O1 | 0.46 -2.04 0.31 | -0.01 -0.05 0.04 | 0.00 0.00 | -1.49 -1.48", "O2 | -0.94 0.17 -0.83 | 0.24 -0.02 0.00 | 0.49 0.00 | -1.17 -1.50", "O3 | -2.28 -2.49 1.23 | 0.01 0.01 -0.01 | 0.00 0.00 | -1.50 -1.49", "O4 | -0.51 -0.33 1.78 | 0.01 -0.01 0.04 | 0.01 0.00 | -1.46 -1.45", "O5 | -1.94 -2.33 -1.30 | 0.00 0.02 -0.01 | 0.00 0.00 | -1.49 -1.49", "O6 | 0.47 3.48 0.33 | 0.00 0.02 0.01 | 0.00 0.00 | -1.34 -1.34", "O7 | 2.48 -0.07 1.24 | 0.02 -0.01 0.02 | 0.00 0.00 | -1.39 -1.39", "O8 | -2.93 0.14 1.07 | 0.05 -0.03 -0.05 | 0.00 0.00 | -1.43 -1.44", "O9 | 0.75 2.26 -2.53 | -0.02 0.01 0.02 | 0.00 0.00 | -1.35 -1.35", "O10 | 2.86 -0.10 -1.64 | 0.03 -0.01 -0.01 | 0.00 0.00 | -1.39 -1.39", "O11 | 2.81 2.73 1.38 | 0.03 0.03 0.03 | 0.00 0.00 | -1.40 -1.40", "O12 | -2.70 0.26 -1.84 | -0.13 0.05 -0.09 | 0.42 0.00 | -1.10 -1.35", "Hf1 | -0.92 1.18 -2.71 | -0.01 -0.09 0.11 | -0.01 0.00 | 2.73 2.73", "Hf2 | -3.44 1.59 -0.36 | 0.00 -0.04 -0.05 | 0.00 0.00 | 2.77 2.77", "O13 | -1.56 2.66 -4.04 | -0.01 -0.01 0.02 | 0.00 0.00 | -1.41 -1.41"]}, "curves_in_HSE06": {"columns": "x | Q in u½Å | the cell's energy in eV above its own minimum, of Al_Hf–Ba_Hf(-2) | of Al_Hf–Ba_Hf(-3). Brackets mark a point that the curve leaves out, as one charge's electrons are changing their state there or before it, and a dash one that wasn't obtained.", "points": ["-1.25 | -4.27 | 2.621 | (7.155)", "-0.95 | -3.25 | 1.427 | (5.729)", "-0.65 | -2.22 | 0.625 | 4.065", "-0.34 | -1.16 | 0.160 | 2.593", "0.00 | 0.00 | 0.000 | 1.386", "0.25 | 0.85 | 0.077 | 0.759", "0.50 | 1.71 | 0.294 | 0.329", "0.75 | 2.56 | 0.633 | 0.080", "1.00 | 3.41 | 1.069 | 0.000", "1.33 | 4.53 | (1.731) | 0.132", "1.71 | 5.82 | (2.219) | 0.588", "2.10 | 7.17 | – | 1.387", "2.53 | 8.63 | – | 2.585"]}, "host_crystal": {"primitive_cell_Å": ["5.1136 0.0000 -0.0068", "0.0000 5.1816 0.0000", "-0.8647 0.0000 5.2237"], "supercell_matrix": [[-1, 2, -1], [1, 2, 1], [2, -1, -1]], "nearest_image_Å": 12.4, "means_over_directions_in_r²SCAN": {"optical_permittivity": 4.55, "static_permittivity": 17.6, "mean_longitudinal_optical_phonon_meV": 83}, "masses_of_one_band_and_valley_in_HSE06": {"electron": {"density_of_states": 1.6, "harmonic_mean": 1.3}, "hole": {"density_of_states": 3.1, "harmonic_mean": 2.7}}}, "notes_on_the_results": {"notes_with_values_in_HSE06_unless_they_name_another_method": ["Al_Hf–Ba_Hf(-2) is never the lowest charge (a negative U), by at least 0.01 eV: -1 and -3 are equal at 2.32 eV from the valence band's edge."]}, "run_times": ["HSE06 relaxation and search for lower electronic states in our DFT code, 3 runs (144 atoms): 30 to 38 s each on one H100.", "HSE06 in our DFT code: both charges' relaxations, the points of both curves, and the searches for lower electronic states (144 atoms): 313 s on one H100.", "HSE06 relaxation of the perfect supercell, and band edges in the primitive cell, in our DFT code (144 atoms): 19 s on one H200.", "HSE06 electron–phonon couplings with the band edges in our DFT code (144 atoms): 179 s on one H100.", "DD-r²SCAN in our DFT code: both charges' relaxations, the points of both curves, and the searches for lower electronic states (144 atoms): 306 s on one H100.", "DD-r²SCAN relaxation of the perfect supercell, and band edges in the primitive cell, in our DFT code (144 atoms): 17 s on one H200.", "HISS in our DFT code: both charges' relaxations, the points of both curves, and the searches for lower electronic states (144 atoms): 341 s on one H100.", "HISS relaxation of the perfect supercell, and band edges in the primitive cell, in our DFT code (144 atoms): 49 s on one H200.", "r²SCAN in our DFT code: both charges' relaxations, the points of both curves, and the searches for lower electronic states (144 atoms): 1,138 s on 32 vCPUs (Intel Xeon 6975P-C).", "r²SCAN relaxation of the perfect supercell, and band edges in the primitive cell, in our DFT code (144 atoms): 20 s on 32 vCPUs (AMD EPYC)."]}